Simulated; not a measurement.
{"formula": "GdAl2", "space_group": "Fd-3m", "property": "the elastic constants, and the bulk, shear and Young's moduli", "method": {"name": "small strains, starting from the crystal as relaxed in AM05", "program": "VASP 6.6.1", "run_in": "AM05", "as_run": ["VASP strained the relaxed crystal, in AM05."], "in_general": "The cell is strained slightly along each independent direction, its atoms are relaxed, and the elastic constants are read from the stresses, in the ground state's own method and magnetic order. The moduli are Hill's means for a dense polycrystal at 0 K. They say how a perfect crystal gives at first, and nothing of when it yields or breaks. Our DFT code, VASP or ABINIT gives the forces and stresses, and our own scripts fit the constants to them. Outside our DFT code they also relax the atoms, and they correct VASP's stress for its cutoff."}, "notes": ["VASP strained the relaxed crystal, in AM05."], "structure": {"origin_choice": 2, "cell": {"a": 7.834}, "sites": [["Gd", "8a", 0.125, 0.125, 0.125], ["Al", "16d", 0.5, 0.5, 0.5]], "relaxed_in": "AM05", "starting_structure": "a calculated one from the Materials Project"}, "values": {"bulk_modulus_in_GPa": 81, "shear_modulus_in_GPa": 66, "Young's_modulus_in_GPa": 156}, "notes_on_the_results": {"notes": ["Elastic constants in GPa (atoms relaxed under strains of about 2%): C₁₁ = 175, C₁₂ = 34.0, C₄₄ = 63.7.", "A polycrystal, by Hill's mean: bulk modulus 81.1 GPa, shear modulus 66.4 GPa, Young's modulus 156 GPa, Poisson's ratio 0.18."]}, "run_times": {"this_calculation": ["The learned potential PET-OMat, finite-difference Hessian to precondition DFT's relaxation, 3 runs (6 atoms): 1 to 10 s each on 4 vCPUs (Intel Xeon), summing to 21 s.", "VASP, AM05 relaxation in a fixed cell for the elastic constants, 3 runs (6 atoms, 12×12×12 k-mesh, spin-polarised): from 2.0 min (1 step) to 7.3 min (2 steps) on 16 vCPUs, summing to 17 min.", "Together these used 4.4 vCPU-hours."]}}